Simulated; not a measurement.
{"formula": "CsAc2PtO5", "space_group": "P4/mbm", "property": "Bader charges", "method": {"name": "r²SCAN, with Bader's analysis of the density", "program": "our DFT code", "known_error": "In our tests on over 100 crystals, our DFT code's and VASP's mean charges of an element differed by 0.01 e in the median, and by about 0.3 e at most, in perchlorates, where our DFT code's match a calculation with all the electrons."}, "notes": ["Sites are numbered by element in the order of the structure's list, and are given only where an element's atoms differ by 0.05 e or more.", "A Bader charge is not an oxidation state: in a salt it's usually smaller, and in an alloy it also counts how the atoms share the space.", "Our own script averages the atoms' charges, and gives any maximum of the density on a bond between two like atoms of a non-metal or metalloid to those atoms.", "The values leave out spin–orbit coupling.", "The remaining notes are on the crystal's structure and ground state.", "The magnetic orders were compared without spin–orbit coupling, which is strong on Pt, and can change which is lowest.", "r²SCAN can choose the wrong magnetic order, or give one to a crystal that really has none."], "caution": "The crystal's structure or ground state is in some doubt; see the notes after the results.", "structure": {"cell": {"a": 7.295, "c": 5.965}, "sites": [["Cs", "2a", 0, 0, 0], ["Pt", "2d", 0, 0.5, 0], ["Ac", "4h", 0.1819, 0.6819, 0.5], ["O", "2b", 0, 0, 0.5], ["O", "8k", 0.3726, 0.8726, 0.2468]], "relaxed_in": "r²SCAN", "starting_structure": "a calculated one from the Alexandria database"}, "values": {"mean_charges_e": {"Cs": 0.81, "Pt": 1.03, "Ac": 2.25, "O": -1.27}, "charges_of_unlike_sites_e": {"O1": -1.47, "O2": -1.22}, "mean_basin_volumes_Å3": {"Cs": 29.2, "Pt": 19.5, "Ac": 20.9, "O": 13.7}}, "ground_state": {"method": "r²SCAN", "program": "our DFT code", "energy_above_hull_meV_per_atom": 28, "magnetic_order": "antiferromagnetic"}, "notes_on_the_results": {"notes": ["The remaining notes are on the crystal's structure and ground state.", "The ground state's band edges weren't searched for again with spin–orbit coupling, so its gap with that may be too wide.", "Without a U, the gap in r²SCAN of a compound with moments on an open d shell can be several times too narrow.", "Spin–orbit coupling takes the ground state's largest spin moment from 0.40 to 0.26 μB."]}, "run_times": {"this_property": ["Our DFT code, r²SCAN single point with Bader charges (36 atoms, 150 k-points, spin-polarised): 75 s on 16 vCPUs (Intel Xeon)."]}}